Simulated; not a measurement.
{"material": "amorphous SiO₂/largely crystalline HfO₂ with an oxide layer of 50% Ca and 50% Ga", "family": "dipole layers between amorphous silica and largely crystalline hafnia", "design": {"dopant": "Ca", "codopant": "Ga", "share": 50}, "added_cations_1e14_per_cm2": {"Ca": 3.63, "Ga": 3.63}, "method": "Learned potentials made this structure. NEP89 quenched the two films, and PET-MAD relaxed them, and then, with every mass set to 25 u, melted the middle of the stack at 5000 K, held it at 3200 K for 4.5 ps, cooled it to 1400 K in 9 ps and then to 100 K, and relaxed it. r²SCAN at 500 eV (PAW, Γ point, dipole correction) then relaxed it for up to 12 steps, towards 0.12 eV/Å. Atoms tagged 0 stayed where the potentials put them, and those tagged 2 moved as one body. The undoped stacks' and crystalline oxides' values were calculated beforehand in the DFT code, with the same PAW files. A threshold shift is the vacuum step of a blank, which is the same stack with a layer of HfO₂, less this stack's.", "check_against_measurements": "This method missed its check: for six elements, differences between mean shifts were 0.32 V off, where 0.25 was allowed and predicting no change gives 0.44. That supports a large change's direction, and not its size. The other quantities are unchecked. No measured shift was compared for Ca. No measured shift was compared for Ga.", "limits": "There is no silicon channel, gate metal or fixed charge, and the layer was put at the interface by hand. The potentials have no explicit long-range electrostatics. PET-MAD's energies favour large dipoles more than r²SCAN's do, so it probably exaggerates differences between layers. The slab's free faces can set its gap. The melt's height is fixed by an assumed volume for each oxide, which the added thickness mostly repeats.", "note": "This is one small glass. Its step scatters from glass to glass by 0.6 to 1.2 V, depending on the layer, so only the mean of many is a prediction. A state's shares are as the DFT code divides it among the atoms, and another division would give other shares.", "zero_of_the_shifts": "The blank only adds HfO₂ to HfO₂, which should shift nothing, yet its vacuum step lies 0.26 ± 0.05 V from that of the stack with no layer, for an unknown cause. So the zero of these shifts is unsure by about that much, and those from the blank were mostly more negative than the measured ones.", "threshold_shift_of_all_cells_V": {"mean": -0.454, "standard_error": 0.081, "cells": 127, "mean_from_the_stack_with_no_layer": -0.193}, "r2SCAN": {"vacuum_step_hafnia_less_silica_eV": -1.022, "slab_gap_eV": 3.669, "highest_filled_state_shares": {"O": 0.94, "Si": 0.04, "Hf": 0.0, "Ga": 0.0, "Ca": 0.01}, "lowest_empty_state_shares": {"O": 0.55, "Si": 0.06, "Hf": 0.18, "Ga": 0.18, "Ca": 0.03}, "threshold_shift_V": -0.604, "largest_force_left_eV_per_angstrom": 0.118, "dopants": {"Ca": {"effective_coordination_number": 4.54, "oxygen_bond_angstrom": 2.325, "share_of_its_oxygens_on_Si": 0.47, "share_of_its_oxygens_on_Hf": 0.74}, "Ga": {"effective_coordination_number": 4.24, "oxygen_bond_angstrom": 1.876, "share_of_its_oxygens_on_Si": 0.38, "share_of_its_oxygens_on_Hf": 0.81}}, "Si_O_Si_bridges": 40, "oxygens_on_one_Si": 16, "O_O_bonds": 0}, "structure_from_the_learned_potentials": {"cell_angstrom": [10.5, 10.5, 29.0], "elements": "O Si O O O O O O O O O O O Si Si Si O O Si Si O O O O Si Si O Si Si O Si O Si O O O O Si O Si Si O O O Si O O O O O Si O O O O O O O Si O Si O Si O O Si Si Si Si O O O O Hf O O O Hf O O O Hf O O Hf O O Hf Hf O O Hf O O O O Hf O O O O Hf Hf O Hf O Hf Hf O Hf O O O Hf O O Hf O O Hf O O O Hf Hf O Hf O O O O Hf Hf O O Hf O O O O O Hf O O O Ga O Ca O O Ga O O Ca O O Ga O Ca O Ga Ca", "tags": "100110001110111100110010000011100110110001111101011010011110000111001100121121222111221122211111122121222221211212221121221121112212211221112221111111111111111111", "positions_angstrom": [[4.104, 9.67, 13.195], [8.002, 7.991, 6.341], [7.133, 3.147, 7.712], [7.783, 6.676, 9.875], [10.298, 6.428, 11.283], [8.863, 3.274, 5.804], [6.727, 7.056, 5.954], [1.797, 2.548, 8.791], [3.255, 6.795, 14.028], [6.436, 3.238, 12.631], [3.073, 6.043, 11.416], [3.029, 1.208, 6.877], [2.038, 0.848, 12.739], [5.014, 3.156, 13.423], [10.133, 4.733, 11.556], [6.246, 9.145, 15.704], [7.755, 9.486, 5.679], [6.931, 1.698, 5.455], [7.147, 3.501, 11.19], [3.652, 0.471, 12.355], [6.109, 5.636, 8.087], [7.339, 0.576, 7.815], [0.209, 3.885, 10.273], [2.779, 5.827, 8.692], [5.842, 5.8, 6.5], [6.678, 1.872, 8.582], [9.803, 2.257, 8.26], [6.895, 0.259, 6.256], [4.186, 9.444, 10.019], [5.521, 6.464, 12.801], [4.028, 5.97, 12.74], [10.271, 7.116, 8.472], [10.006, 3.238, 6.941], [0.804, 9.154, 11.743], [7.133, 2.2, 10.146], [5.298, 10.439, 6.259], [5.043, 6.782, 9.959], [8.723, 4.219, 15.9], [10.113, 4.796, 7.387], [2.876, 5.554, 7.093], [8.895, 7.682, 9.13], [0.386, 4.428, 12.895], [10.278, 0.347, 13.395], [5.59, 9.276, 10.725], [10.08, 8.018, 11.563], [0.157, 1.722, 15.97], [8.03, 8.326, 7.925], [6.226, 4.581, 10.437], [1.516, 6.285, 6.508], [4.417, 1.779, 12.835], [0.641, 0.29, 11.973], [4.183, 9.732, 8.424], [5.159, 3.308, 15.036], [0.881, 2.665, 6.292], [4.234, 6.1, 6.369], [9.272, 8.688, 10.317], [4.606, 8.834, 15.953], [3.459, 0.228, 10.784], [3.422, 6.684, 9.955], [3.01, 3.944, 6.899], [10.464, 6.344, 7.048], [6.355, 4.455, 5.684], [4.367, 0.51, 7.462], [3.95, 4.379, 13.132], [0.29, 1.212, 10.682], [6.349, 5.937, 9.608], [2.219, 2.569, 7.211], [7.271, 3.165, 6.099], [0.363, 2.455, 9.547], [3.037, 8.243, 10.046], [9.401, 7.14, 6.042], [5.075, 1.674, 8.365], [5.524, 9.448, 18.989], [9.026, 9.837, 23.117], [5.407, 1.649, 17.81], [8.135, 2.852, 15.288], [5.525, 8.374, 21.724], [7.014, 2.935, 18.221], [2.025, 0.596, 21.537], [2.026, 3.122, 21.726], [7.276, 0.631, 23.493], [8.567, 7.405, 15.839], [3.853, 7.131, 19.893], [9.078, 6.856, 17.686], [7.274, 7.255, 22.014], [3.774, 5.881, 23.485], [3.216, 1.436, 15.446], [1.527, 0.864, 14.837], [2.026, 9.839, 23.119], [3.777, 8.689, 23.545], [9.024, 0.591, 21.534], [4.042, 2.774, 16.743], [5.565, 4.182, 17.497], [8.69, 9.31, 19.198], [1.712, 9.352, 14.863], [7.27, 6.967, 19.805], [8.569, 0.936, 15.72], [3.776, 0.631, 23.489], [2.026, 8.372, 21.726], [5.338, 6.763, 17.727], [5.526, 5.848, 21.532], [2.071, 5.827, 19.395], [3.775, 2.006, 22.018], [9.025, 3.117, 21.729], [5.526, 4.59, 23.114], [7.272, 3.441, 23.544], [3.774, 7.257, 22.015], [0.866, 3.414, 17.178], [7.274, 8.689, 23.54], [3.927, 8.227, 18.16], [0.237, 1.944, 19.958], [0.277, 3.438, 23.544], [7.216, 4.45, 19.566], [5.526, 9.84, 23.117], [9.027, 8.368, 21.726], [0.273, 5.879, 23.494], [9.185, 0.66, 19.376], [2.749, 9.707, 18.648], [9.029, 5.841, 21.533], [1.974, 0.88, 19.359], [2.02, 5.845, 21.535], [3.776, 3.44, 23.543], [7.843, 5.519, 15.46], [9.042, 5.66, 19.285], [0.275, 7.252, 22.019], [3.626, 4.611, 19.305], [5.406, 5.529, 19.304], [2.26, 7.081, 17.815], [0.276, 8.688, 23.545], [7.275, 5.882, 23.485], [3.825, 1.586, 19.975], [2.025, 4.589, 23.117], [7.274, 2.004, 22.019], [0.21, 6.92, 19.893], [0.321, 0.066, 18.396], [0.276, 2.003, 22.018], [5.525, 3.123, 21.723], [9.351, 9.511, 15.657], [2.456, 4.171, 16.301], [10.402, 7.216, 15.066], [5.528, 0.597, 21.536], [9.026, 4.588, 23.117], [0.273, 0.629, 23.489], [10.303, 4.426, 15.725], [2.321, 2.185, 17.87], [10.387, 8.9, 14.233], [7.183, 1.642, 19.849], [0.338, 8.421, 18.114], [8.328, 1.343, 17.605], [0.485, 4.641, 18.745], [5.391, 0.716, 19.539], [8.562, 4.216, 11.523], [6.74, 0.135, 15.33], [1.352, 5.45, 14.524], [6.838, 8.032, 14.662], [9.19, 8.252, 12.895], [3.409, 8.598, 14.471], [8.661, 4.058, 17.56], [6.713, 8.223, 12.245], [7.149, 8.612, 16.973], [7.122, 8.518, 18.823], [5.551, 5.678, 15.594]]}, "structure_after_r2SCAN": {"cell_angstrom": [10.5, 10.5, 29.0], "elements": "O Si O O O O O O O O O O O Si Si Si O O Si Si O O O O Si Si O Si Si O Si O Si O O O O Si O Si Si O O O Si O O O O O Si O O O O O O O Si O Si O Si O O Si Si Si Si O O O O Hf O O O Hf O O O Hf O O Hf O O Hf Hf O O Hf O O O O Hf O O O O Hf Hf O Hf O Hf Hf O Hf O O O Hf O O Hf O O Hf O O O Hf Hf O Hf O O O O Hf Hf O O Hf O O O O O Hf O O O Ga O Ca O O Ga O O Ca O O Ga O Ca O Ga Ca", "tags": "100110001110111100110010000011100110110001111101011010011110000111001100121121222111221122211111122121222221211212221121221121112212211221112221111111111111111111", "positions_angstrom": [[3.855, 9.47, 13.111], [8.002, 7.991, 6.341], [7.133, 3.147, 7.712], [7.768, 6.669, 9.865], [10.23, 6.336, 11.241], [8.863, 3.274, 5.804], [6.727, 7.056, 5.954], [1.797, 2.548, 8.791], [2.94, 6.592, 13.986], [6.28, 3.168, 12.599], [2.94, 5.981, 11.358], [3.029, 1.208, 6.877], [1.897, 0.752, 12.691], [4.845, 3.009, 13.368], [10.083, 4.66, 11.585], [5.906, 8.997, 15.608], [7.755, 9.486, 5.679], [6.931, 1.698, 5.455], [7.092, 3.444, 11.218], [3.499, 0.34, 12.335], [6.109, 5.636, 8.087], [7.339, 0.576, 7.815], [0.165, 3.794, 10.322], [2.779, 5.827, 8.692], [5.842, 5.8, 6.5], [6.678, 1.872, 8.582], [9.803, 2.257, 8.26], [6.895, 0.259, 6.256], [4.127, 9.432, 10.009], [5.263, 6.292, 12.92], [3.78, 5.784, 12.733], [10.271, 7.116, 8.472], [10.006, 3.238, 6.941], [0.755, 9.033, 11.728], [7.117, 2.166, 10.148], [5.298, 10.439, 6.259], [5.038, 6.728, 10.039], [8.367, 4.054, 15.814], [10.113, 4.796, 7.387], [2.876, 5.554, 7.093], [8.895, 7.682, 9.13], [0.34, 4.409, 12.929], [10.104, 0.244, 13.267], [5.509, 9.263, 10.75], [10.027, 7.917, 11.55], [-0.177, 1.506, 15.856], [8.03, 8.326, 7.925], [6.243, 4.55, 10.425], [1.516, 6.285, 6.508], [4.354, 1.576, 12.827], [0.524, 0.171, 11.902], [4.183, 9.732, 8.424], [4.883, 3.16, 14.985], [0.881, 2.665, 6.292], [4.234, 6.1, 6.369], [9.247, 8.667, 10.326], [4.284, 8.617, 15.857], [3.343, 0.181, 10.747], [3.406, 6.652, 9.962], [3.01, 3.944, 6.899], [10.464, 6.344, 7.048], [6.355, 4.455, 5.684], [4.367, 0.51, 7.462], [3.739, 4.171, 12.998], [0.246, 1.106, 10.601], [6.345, 5.907, 9.609], [2.219, 2.569, 7.211], [7.271, 3.165, 6.099], [0.358, 2.403, 9.542], [3.02, 8.206, 10.018], [9.401, 7.14, 6.042], [5.075, 1.674, 8.365], [5.078, 9.148, 18.874], [8.601, 9.496, 23.003], [5.018, 1.396, 17.728], [7.826, 2.687, 15.162], [5.101, 8.033, 21.61], [6.621, 2.686, 18.15], [1.601, 0.256, 21.423], [1.602, 2.781, 21.611], [6.852, 0.29, 23.379], [8.205, 7.246, 15.76], [3.422, 6.82, 19.77], [8.645, 6.631, 17.6], [6.85, 6.914, 21.899], [3.349, 5.54, 23.371], [2.962, 1.236, 15.31], [1.247, 0.711, 14.739], [1.601, 9.498, 23.004], [3.352, 8.348, 23.431], [8.599, 0.25, 21.42], [3.688, 2.545, 16.667], [5.182, 3.941, 17.427], [8.228, 9.031, 19.108], [1.45, 9.19, 14.789], [6.841, 6.664, 19.696], [8.225, 0.781, 15.63], [3.351, 0.29, 23.374], [1.601, 8.031, 21.612], [4.977, 6.51, 17.64], [5.102, 5.507, 21.418], [1.661, 5.517, 19.279], [3.351, 1.665, 21.904], [8.601, 2.776, 21.615], [5.101, 4.25, 23.0], [6.848, 3.1, 23.429], [3.35, 6.916, 21.901], [0.508, 3.113, 17.102], [6.85, 8.348, 23.426], [3.516, 7.925, 18.045], [-0.164, 1.627, 19.837], [-0.148, 3.097, 23.429], [6.793, 4.138, 19.527], [5.102, 9.499, 23.003], [8.603, 8.027, 21.611], [-0.152, 5.538, 23.379], [8.762, 0.358, 19.264], [2.271, 9.344, 18.539], [8.604, 5.5, 21.418], [1.552, 0.554, 19.238], [1.595, 5.504, 21.421], [3.352, 3.1, 23.429], [7.528, 5.365, 15.321], [8.63, 5.389, 19.163], [-0.15, 6.911, 21.905], [3.21, 4.298, 19.17], [4.995, 5.232, 19.208], [1.88, 6.73, 17.658], [-0.148, 8.347, 23.431], [6.85, 5.541, 23.371], [3.4, 1.24, 19.855], [1.601, 4.248, 23.002], [6.85, 1.663, 21.905], [-0.197, 6.618, 19.767], [-0.112, -0.239, 18.265], [-0.149, 1.662, 21.903], [5.101, 2.782, 21.609], [8.99, 9.381, 15.528], [2.104, 3.912, 16.273], [10.12, 7.103, 15.201], [5.104, 0.256, 21.422], [8.601, 4.248, 23.003], [-0.151, 0.288, 23.375], [9.957, 4.22, 15.714], [1.949, 1.837, 17.729], [10.152, 8.731, 14.258], [6.766, 1.32, 19.737], [-0.008, 8.118, 17.972], [8.005, 1.193, 17.512], [0.069, 4.326, 18.658], [4.988, 0.418, 19.42], [8.511, 4.125, 11.599], [6.372, 0.008, 15.297], [1.06, 5.373, 14.709], [6.578, 7.956, 14.543], [9.095, 8.085, 12.861], [3.131, 8.408, 14.367], [8.179, 3.914, 17.46], [6.494, 8.004, 12.2], [6.779, 8.417, 16.876], [6.681, 8.213, 18.714], [5.227, 5.47, 15.527]]}, "run_times": ["melt and quench of 2 cells with the learned potential PET-MAD, 64 runs (162 atoms): 1,924 to 5,153 s each on 4 vCPUs (AMD EPYC, Intel Xeon).", "r²SCAN relaxation, 127 runs (162 atoms): 104 to 951 s each on 16 vCPUs (AMD EPYC, Intel Xeon).", "HSE06 single point, 4 runs (162 atoms): 453 to 1,264 s each on 16 vCPUs (AMD EPYC, Intel Xeon)."]}